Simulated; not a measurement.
{"formula": "KInBr3", "space_group": "P-3", "property": "Seebeck coefficient against doping and temperature", "of": {"carriers": "holes"}, "method": {"name": "Boltzmann equation at a constant relaxation time, on HSE06's bands with spin–orbit coupling, as our own script fitted them to its levels and r²SCAN's", "program": "The DFT code and BoltzTraP2 26.3.1", "known_error": "In our only tests with gaps over 1 eV in r²SCAN, on three oxides and TiCoSb, whose gaps reach 2.2 eV, it fell short of all 14 measured coefficients, typically by a third. Our checks add no k-points between the lines that a note describes, so a value can occasionally be off by several times what they show, above all where many bands cross near an edge, as in a supercell."}, "notes": ["Each mass is that of one parabolic band with as many holes and the same conductivity or Seebeck coefficient.", "The values without an axis are for grains of all orientations side by side.", "While one sign of carrier conducts, the coefficient depends on how the relaxation time changes with energy, and not on its length. The second set of values has scattering in proportion to the density of states, which in doped crystals missed measurements by more, nearly always falling short, and sometimes had the wrong sign.", "The highest power factor is sought among the dopings of 10¹⁷ to 10²¹ per cm³ that give the coefficient the carriers' own sign, and leave the Fermi level within 0.5 eV of the gap.", "Doping only moves the Fermi level in the static crystal's bands, which is crude at 10²¹ per cm³. Phonon drag and polarons are left out, and whether the crystal can be so doped or so heated isn't calculated.", "The remaining notes are on the crystal's structure and ground state.", "The gap of a halide in r²SCAN+rVV10 is typically 25 to 35% too narrow, by our tests."], "structure": {"cell": {"a": 8.469, "c": 10.733}, "sites": [["K", "2c", 0, 0, 0.2379], ["K", "2d", "1/3", "2/3", 0.3714], ["In", "2d", "1/3", "2/3", 0.7428], ["In", "2d", "1/3", "2/3", 0.997], ["Br", "6g", 0.086, 0.3898, 0.1243], ["Br", "6g", 0.0956, 0.3811, 0.6193]], "relaxed_in": "r²SCAN+rVV10", "starting_structure": "a calculated one from the Materials Project"}, "values": {"net_doping_per_cm3": [1e+18, 1e+19, 1e+20, 1e+21], "seebeck_coefficient_microvolt_per_K": {"300 K": [615, 417, 223, 64], "600 K": [686, 488, 290, 98], "900 K": [714, 516, 317, 114]}, "seebeck_coefficient_with_scattering_by_density_of_states_microvolt_per_K": {"300 K": [574, 376, 182, 16], "600 K": [650, 451, 254, 74], "900 K": [698, 499, 302, 115]}, "seebeck_coefficient_by_axis_microvolt_per_K": {"a": {"300 K": [611, 413, 218, 43], "600 K": [673, 474, 276, 78], "900 K": [701, 502, 303, 99]}, "c": {"300 K": [644, 446, 260, 138], "600 K": [746, 548, 351, 151], "900 K": [759, 560, 361, 152]}}, "conductivity_over_relaxation_time_1e18_per_ohm_m_s": {"300 K": [0.0092, 0.092, 0.88, 6.3], "600 K": [0.0064, 0.064, 0.62, 4.6], "900 K": [0.0045, 0.045, 0.43, 3.4]}, "conductivity_over_relaxation_time_by_axis_1e18_per_ohm_m_s": {"a": {"300 K": [0.012, 0.12, 1.2, 7.4], "600 K": [0.0078, 0.078, 0.75, 5.0], "900 K": [0.0051, 0.051, 0.49, 3.6]}, "c": {"300 K": [0.0033, 0.033, 0.33, 4.2], "600 K": [0.0035, 0.035, 0.35, 3.7], "900 K": [0.0032, 0.032, 0.32, 3.0]}}, "fermi_level_below_the_valence_band_top_eV": {"300 K": [-0.13, -0.07, 0.0, 0.11], "600 K": [-0.31, -0.19, -0.07, 0.08], "900 K": [-0.52, -0.34, -0.16, 0.04]}, "conductivity_mass_in_electron_masses": {"300 K": [3.1, 3.1, 3.2, 4.5], "600 K": [4.4, 4.4, 4.6, 6.2], "900 K": [6.3, 6.3, 6.5, 8.4]}, "seebeck_mass_in_electron_masses": {"300 K": [2.6, 2.6, 2.5, 2.2], "600 K": [2.2, 2.2, 2.2, 1.8], "900 K": [1.8, 1.8, 1.8, 1.4]}, "highest_power_factor_over_relaxation_time_1e10_W_per_m_K2_s": {"300 K": 4.8, "600 K": 6.8, "900 K": 6.2}, "doping_at_that_power_factor_per_cm3": {"300 K": 2e+20, "600 K": 3e+20, "900 K": 4e+20}, "seebeck_coefficient_at_that_power_factor_microvolt_per_K": {"300 K": 165, "600 K": 190, "900 K": 197}, "gap_of_these_bands_eV": 3.31}, "ground_state": {"method": "r²SCAN+rVV10", "program": "dft", "energy_above_hull_meV_per_atom": 0, "magnetic_order": "none"}, "notes_on_the_results": {"notes": ["The bands are r²SCAN's, corrected by a fit to HSE06's own levels at 31 k-points. Near the edges the fit misses a point that is left out of it by about 1 meV, on average.", "The bands have a gap of 3.31 eV, against a gap of 2.81 eV in r²SCAN with spin–orbit coupling.", "Within 0.3 eV of their top, the valence bands have maxima at Γ (one valley) and at A (one valley, 0.09 eV lower). Valleys with a barrier of under 15 meV between them count as one. Where two bands cross, the interpolation can make the crossing look like a valley.", "The sums count the calculated bands' states within 1.2 eV of the band edges, with BoltzTraP2's limit on the Fermi function's argument (fd._FD_XMAX) set to 60. For the second set, our script finds the mean squared velocity at each energy in bins of 0.005 meV, on up to eight randomly shifted k-meshes.", "BoltzTraP2 interpolated the bands from 210 k-points that symmetry leaves distinct, and misses further points near the edges by about 1 meV. The crystal's lattice planes lie up to 10.7 Å apart, so each k-point near a band edge was put on a line of 16 across the zone, at right angles to those planes. As a check, the sums were repeated with lines of half as many, and with a Fourier series that is smoother from one line to the next, each time with other random shifts. That changes the given tables of Seebeck coefficients and conductivities by 1% or less, with a coefficient's size taken as at least 86 μV/K and at most 500."]}, "run_times": {"this_property": ["r²SCAN single point (20 atoms, 18 k-points): 10 s on 4 vCPUs (AMD EPYC).", "r²SCAN single point (20 atoms, 72 k-points): 9 s on 16 vCPUs (AMD EPYC).", "r²SCAN single point with band energies, 2 runs (20 atoms, 18 k-points): 9 s (bands at 14 k-points) and 15 s (bands at 37 k-points) on 16 vCPUs (AMD EPYC).", "r²SCAN single point with band energies (20 atoms, 18 k-points, bands at 7 k-points): 14 s on 4 vCPUs (AMD EPYC).", "r²SCAN+SOC single point with band energies, 4 runs (20 atoms, 18 k-points): from 9 s (bands at 3 k-points) to 53 s (bands at 43 k-points) on 16 vCPUs (AMD EPYC), summing to 96 s.", "Gaussian-process model of a hybrid's correction to the bands, 3 runs: 1 s each on 4 vCPUs (AMD EPYC), summing to 3 s.", "HSE06+SOC single point with band energies, 3 runs (20 atoms, 9 k-points, light settings): from 3.2 min (bands at 10 k-points) to 5.6 min (bands at 9 k-points) on 32 vCPUs (Intel Xeon), summing to 13 min.", "r²SCAN+SOC single point with band energies, 2 runs (20 atoms, 18 k-points, bands at 91 k-points): 2.1 to 14 min each on 16 vCPUs (Intel Xeon).", "BoltzTraP2, band interpolation and Boltzmann transport, 3 runs (20 atoms, 13 bands): from 9 s (210 irreducible k-points) to 13 s (106 irreducible k-points) on 4 vCPUs (AMD EPYC), summing to 34 s.", "BoltzTraP2, band interpolation and search for valleys (20 atoms, 13 bands, 34 irreducible k-points): 2 s on 4 vCPUs (AMD EPYC).", "Together these used 12 vCPU-hours."]}}